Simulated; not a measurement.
{"formula": "MgZr4O9", "space_group": "C2/m", "property": "Seebeck coefficient against doping and temperature", "of": {"carriers": "electrons"}, "method": {"name": "Boltzmann equation at a constant relaxation time, on r²SCAN's bands with spin–orbit coupling", "program": "The DFT code and BoltzTraP2 26.3.1", "known_error": "In our only tests with gaps over 1 eV in r²SCAN, on three oxides and TiCoSb, whose gaps reach 2.2 eV, it fell short of all 14 measured coefficients, typically by a third. Our checks add no k-points between the lines that a note describes, so a value can occasionally be off by several times what they show, above all where many bands cross near an edge, as in a supercell."}, "notes": ["Each mass is that of one parabolic band with as many electrons and the same conductivity or Seebeck coefficient.", "While one sign of carrier conducts, the coefficient depends on how the relaxation time changes with energy, and not on its length. The second set of values has scattering in proportion to the density of states, which in doped crystals missed measurements by more, nearly always falling short, and sometimes had the wrong sign.", "The highest power factor is sought among the dopings of 10¹⁷ to 10²¹ per cm³ that give the coefficient the carriers' own sign, and leave the Fermi level within 0.5 eV of the gap.", "Doping only moves the Fermi level in the static crystal's bands, which is crude at 10²¹ per cm³. Phonon drag and polarons are left out, and whether the crystal can be so doped or so heated isn't calculated.", "The remaining notes are on the crystal's structure and ground state.", "The gap in r²SCAN is typically 20 to 30% too narrow, by our tests."], "caution": "Some of these results are doubtful; see the notes after them.", "values": {"net_doping_per_cm3": [1e+18, 1e+19, 1e+20, 1e+21], "seebeck_coefficient_microvolt_per_K": {"300 K": [-580, -382, -189, -44], "600 K": [-654, -456, -260, -75], "900 K": [-692, -494, -296, -105]}, "seebeck_coefficient_with_scattering_by_density_of_states_microvolt_per_K": {"300 K": [-552, -353, -156, -54], "600 K": [-629, -431, -236, -77], "900 K": [-673, -475, -278, -92]}, "seebeck_coefficient_by_axis_microvolt_per_K": {"best conducting": {"300 K": [-596, -398, -207, -52], "600 K": [-671, -472, -276, -82], "900 K": [-703, -504, -306, -107]}, "second": {"300 K": [-548, -349, -148, 59], "600 K": [-592, -393, -192, 27], "900 K": [-626, -428, -228, -47]}, "third": {"300 K": [-685, -490, -322, -143], "600 K": [null, null, null, null], "900 K": [null, null, null, null]}}, "conductivity_over_relaxation_time_1e18_per_ohm_m_s": {"300 K": [0.01, 0.099, 0.94, 5.9], "600 K": [0.0075, 0.075, 0.72, 5.3], "900 K": [0.0061, 0.061, 0.6, 4.7]}, "conductivity_over_relaxation_time_by_axis_1e18_per_ohm_m_s": {"best conducting": {"300 K": [0.02, 0.2, 2.0, 16], "600 K": [0.018, 0.18, 1.7, 14], "900 K": [0.015, 0.15, 1.5, 13]}, "second": {"300 K": [0.0096, 0.095, 0.83, 1.4], "600 K": [0.0049, 0.049, 0.43, 1.2], "900 K": [0.0029, 0.029, 0.27, 1.1]}, "third": {"300 K": [4.2e-05, 0.00043, 0.0045, 0.14], "600 K": [null, null, null, null], "900 K": [null, null, null, null]}}, "fermi_level_above_the_conduction_band_bottom_eV": {"300 K": [-0.12, -0.06, 0.01, 0.13], "600 K": [-0.29, -0.18, -0.05, 0.13], "900 K": [-0.48, -0.31, -0.12, 0.11]}, "conductivity_mass_in_electron_masses": {"300 K": [2.8, 2.8, 3.0, 4.8], "600 K": [3.7, 3.8, 3.9, 5.3], "900 K": [4.6, 4.6, 4.7, 6.0]}, "seebeck_mass_in_electron_masses": {"300 K": [2.0, 2.0, 1.9, 1.5], "600 K": [1.7, 1.7, 1.7, 1.3], "900 K": [1.6, 1.6, 1.5, 1.3]}, "highest_power_factor_over_relaxation_time_1e10_W_per_m_K2_s": {"300 K": 3.4, "600 K": 5.8, "900 K": 7.0}, "doping_at_that_power_factor_per_cm3": {"300 K": 1e+20, "600 K": 3e+20, "900 K": 4e+20}, "seebeck_coefficient_at_that_power_factor_microvolt_per_K": {"300 K": -169, "600 K": -180, "900 K": -186}, "gap_of_these_bands_eV": 4.28}, "structure": {"cell": {"a": 32.286, "b": 3.423, "c": 5.978, "beta": 91.38}, "sites": [["Mg", "2a", 0, 0, 0], ["Mg", "2d", 0, 0.5, 0.5], ["Zr", "4i", 0.0793, 0, 0.679], ["Zr", "4i", 0.1874, 0, 0.3978], ["Zr", "4i", 0.2937, 0, 0.1156], ["Zr", "4i", 0.4003, 0, 0.8212], ["O", "4i", 0.0169, 0, 0.7016], ["O", "4i", 0.0653, 0, 0.0602], ["O", "4i", 0.1226, 0, 0.3966], ["O", "4i", 0.179, 0, 0.7609], ["O", "4i", 0.2289, 0, 0.1201], ["O", "4i", 0.2857, 0, 0.4776], ["O", "4i", 0.3349, 0, 0.8364], ["O", "4i", 0.3946, 0, 0.1773], ["O", "4i", 0.4391, 0, 0.5491]], "relaxed_in": "r²SCAN", "starting_structure": "a calculated one from the Alexandria database"}, "ground_state": {"method": "r²SCAN", "program": "dft", "energy_above_hull_meV_per_atom": 64, "magnetic_order": "none"}, "notes_on_the_results": {"notes": ["The bands have a gap of 4.28 eV, against a gap of 4.28 eV without spin–orbit coupling.", "The sums count the calculated bands' states within 1.2 eV of the band edges, with BoltzTraP2's limit on the Fermi function's argument (fd._FD_XMAX) set to 60. For the second set, our script finds the mean squared velocity at each energy in bins of 0.005 meV, on up to eight randomly shifted k-meshes.", "BoltzTraP2 interpolated the bands from 384 k-points that symmetry leaves distinct, and misses further points near the edges by about 2 meV. The crystal's lattice planes lie up to 16.1 Å apart, so each k-point near a band edge was put on a line of 16 across the zone, at right angles to those planes. As a check, the sums were repeated with lines of half as many, and with a Fourier series that is smoother from one line to the next, each time with other random shifts. That changes the given tables of Seebeck coefficients and conductivities by 5% or less, with a coefficient's size taken as at least 86 μV/K and at most 500. Any that it changes by over 5%, or doesn't give, is null, as is an axis's coefficient wherever its conductivity is. So is any mass or power factor that rests on one, or itself changes by over 10%, or whose best doping isn't settled.", "The values without an axis are for grains of all orientations side by side. In so low a symmetry the axes are the conductivity's principal ones, which are found anew at each doping and temperature. It can conduct under 5% as well along the third as it does at best, so the coefficient there is of little use."]}, "run_times": {"this_property": ["r²SCAN+SOC single point with band energies, 2 runs (28 atoms, 49 k-points): 46 s (bands at 55 k-points) and 49 s (bands at 43 k-points) on 16 vCPUs (AMD EPYC).", "r²SCAN+SOC single point with band energies, 2 runs (28 atoms, 49 k-points, bands at 166 k-points): 87 s to 1.9 min each on 16 vCPUs (Intel Xeon).", "BoltzTraP2, band interpolation and Boltzmann transport, 3 runs (28 atoms, 28 bands): from 30 s (196 irreducible k-points) to 64 s (384 irreducible k-points) on 4 vCPUs (AMD EPYC), summing to 2.6 min.", "Together these used 90 vCPU-minutes."]}}